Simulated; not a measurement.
{"material": "amorphous SiO₂/largely crystalline HfO₂ with an oxide layer of 75% Ac and 25% Gd", "family": "dipole layers between amorphous silica and largely crystalline hafnia", "design": {"dopant": "Gd", "codopant": "Ac", "share": 75}, "added_cations_1e14_per_cm2": {"Ac": 5.44, "Gd": 1.81}, "method": "Learned potentials made this structure. NEP89 quenched the two films, and PET-MAD relaxed them, and then, with every mass set to 25 u, melted the middle of the stack at 5000 K, held it at 3200 K for 4.5 ps, cooled it to 1400 K in 9 ps and then to 100 K, and relaxed it. r²SCAN in VASP at 420 eV (PAW, Γ point, dipole correction) then relaxed it for up to 12 steps, towards 0.12 eV/Å. Atoms tagged 0 stayed where the potentials put them, and those tagged 2 moved as one body. A threshold shift is the vacuum step of a blank, which is the same stack with a layer of HfO₂, less this stack's. The learned potential is poor for open 4f shells, so it melted Y in place of Gd, and only the DFT relaxation tells the two apart. There Gd is trivalent, with its 4f electrons held in the core, so their levels are left out of the gap. Our DFT code has no PAW file of Eu, Gd or Yb with 4f in the core, so VASP calculated these cells. The undoped ones are our DFT code's.", "check_against_measurements": "This method missed its check: for six elements, differences between mean shifts were 0.32 V off, where 0.25 was allowed and predicting no change gives 0.44. That supports a large change's direction, and not its size. The other quantities are unchecked. No measured shift was compared for Ac. Measured with Gd alone, in other stacks: about −0.35 V from a cap of unknown dose, though +0.11 V without the gate's silicon overlayer (Caraveo-Frescas et al., Applied Physics Letters, 2012).", "limits": "There is no silicon channel, gate metal or fixed charge, and the layer was put at the interface by hand. The potentials have no explicit long-range electrostatics. PET-MAD's energies favour large dipoles more than r²SCAN's do, so it probably exaggerates differences between layers. The slab's free faces can set its gap. The melt's height is fixed by an assumed volume for each oxide, which the added thickness mostly repeats.", "note": "This is one small glass. Its step scatters from glass to glass by 0.6 to 1.2 V, depending on the layer, so only the mean of many is a prediction. A state's shares are of its weight inside VASP's PAW spheres, and another division would give other shares.", "zero_of_the_shifts": "The blank only adds HfO₂ to HfO₂, which should shift nothing, yet its vacuum step lies 0.26 ± 0.05 V from that of the stack with no layer, for an unknown cause. So the zero of these shifts is unsure by about that much, and those from the blank were mostly more negative than the measured ones.", "threshold_shift_of_all_cells_V": {"mean": -0.62, "standard_error": 0.065, "cells": 128, "mean_from_the_stack_with_no_layer": -0.355}, "r2SCAN": {"vacuum_step_hafnia_less_silica_eV": -0.194, "slab_gap_eV": 3.916, "highest_filled_state_shares": {"O": 0.83, "Si": 0.0, "Hf": 0.02, "Ac": 0.13, "Gd": 0.03}, "lowest_empty_state_shares": {"O": 0.42, "Si": 0.21, "Hf": 0.14, "Ac": 0.12, "Gd": 0.11}, "threshold_shift_V": -1.661, "largest_force_left_eV_per_angstrom": 0.368, "dopants": {"Ac": {"effective_coordination_number": 5.74, "oxygen_bond_angstrom": 2.543, "share_of_its_oxygens_on_Si": 0.46, "share_of_its_oxygens_on_Hf": 0.5}, "Gd": {"effective_coordination_number": 5.41, "oxygen_bond_angstrom": 2.278, "share_of_its_oxygens_on_Si": 0.36, "share_of_its_oxygens_on_Hf": 0.27}}, "Si_O_Si_bridges": 43, "oxygens_on_one_Si": 10, "O_O_bonds": 0}, "structure_from_the_learned_potentials": {"cell_angstrom": [10.5, 10.5, 30.0], "elements": "O O O O O O O O O O Si O O Si O Si O Si Si Si O O Si O Si Si O O O O O O O O O Si Si Si Si O O O O Si Si Si Si O O O O O O Si O Si Si Si O Si Si O O O Si O O O O O O O Hf O O Hf O O O Hf Hf O Hf O Hf Hf Hf Hf O Hf O O Hf O O O Hf Hf Hf O O O O O O O O O O O O Hf Hf O Hf Hf O O O Hf O O Hf O O O O O Hf O O O O O O Hf O O Hf O O O O Hf O O O O O Ac O O Ac Ac Ac O O Gd O O Ac O Ac Gd", "tags": "00000010100110011001011100111000000101111111001101010010101110101011111111121122221111221121212211222221111222121122121111112121212212212211222211111111111111111111", "positions_angstrom": [[5.554, 1.892, 6.332], [6.562, 4.452, 5.824], [10.26, 9.547, 7.769], [0.335, 1.472, 8.888], [4.855, 10.169, 7.696], [3.696, 0.195, 5.356], [9.014, 4.666, 12.326], [0.95, 10.071, 5.442], [0.727, 8.743, 12.875], [6.982, 8.707, 7.797], [5.445, 3.518, 6.626], [5.497, 8.901, 12.764], [4.362, 0.403, 11.541], [2.313, 3.588, 6.26], [0.058, 5.784, 8.035], [4.734, 6.483, 9.769], [2.86, 5.104, 12.107], [0.138, 5.9, 6.42], [1.889, 1.726, 8.492], [4.59, 7.527, 12.752], [4.656, 7.613, 8.601], [1.626, 6.792, 10.12], [1.525, 7.396, 13.368], [8.773, 2.224, 11.696], [2.177, 0.62, 5.816], [10.296, 10.442, 9.098], [7.877, 3.88, 9.984], [3.04, 7.841, 13.093], [6.593, 3.503, 12.404], [8.821, 9.131, 5.738], [3.919, 3.954, 6.168], [5.776, 3.847, 8.216], [0.394, 7.495, 6.07], [2.238, 0.575, 7.424], [6.264, 9.827, 5.556], [5.67, 9.98, 11.561], [7.304, 8.705, 6.184], [3.058, 1.349, 11.467], [0.315, 5.918, 9.622], [0.573, 6.177, 12.726], [8.808, 0.209, 9.798], [6.17, 5.781, 9.978], [4.494, 7.193, 11.179], [2.391, 5.38, 10.618], [7.601, 5.665, 6.266], [6.919, 4.729, 9.02], [8.516, 0.668, 11.323], [0.582, 4.484, 17.218], [7.612, 5.646, 7.888], [3.644, 5.297, 9.573], [9.173, 5.46, 5.819], [9.622, 10.478, 12.289], [2.057, 3.175, 7.807], [10.387, 9.056, 6.226], [0.633, 9.66, 10.263], [5.102, 0.3, 6.212], [10.284, 5.918, 17.318], [5.566, 8.991, 8.562], [1.012, 4.509, 10.233], [0.607, 9.972, 11.856], [7.961, 3.642, 11.596], [7.103, 7.134, 5.729], [9.461, 6.125, 18.738], [1.957, 2.213, 5.393], [9.484, 6.246, 12.168], [1.336, 4.87, 5.91], [5.905, 9.402, 10.08], [8.675, 7.25, 13.075], [1.71, 0.628, 12.121], [9.55, 6.426, 10.522], [2.753, 1.651, 9.886], [7.026, 0.344, 11.903], [4.821, 2.95, 19.323], [8.294, 3.279, 17.247], [6.542, 4.168, 18.996], [1.269, 7.207, 23.112], [6.483, 6.796, 18.994], [8.277, 6.896, 20.919], [8.268, 5.841, 24.588], [10.019, 4.542, 24.217], [4.771, 1.958, 23.115], [4.771, 5.838, 24.584], [10.05, 5.44, 20.617], [8.302, 1.624, 20.954], [10.277, 2.685, 16.791], [8.19, 8.167, 19.13], [6.517, 9.791, 24.214], [6.521, 4.545, 24.215], [1.252, 4.476, 20.296], [6.459, 0.209, 20.534], [6.517, 8.318, 22.822], [4.612, 4.418, 20.672], [1.268, 1.956, 23.116], [7.969, 8.074, 17.083], [1.267, 8.647, 24.637], [8.266, 0.589, 24.592], [4.715, 8.129, 19.21], [10.1, 0.364, 20.439], [10.016, 9.792, 24.215], [3.02, 3.068, 22.831], [10.019, 3.068, 22.829], [8.266, 8.648, 24.634], [4.772, 3.398, 24.641], [9.833, 1.67, 18.692], [1.286, 9.676, 20.682], [10.057, 9.092, 18.924], [4.815, 6.931, 20.954], [4.765, 0.589, 24.587], [10.019, 8.318, 22.825], [3.018, 8.319, 22.825], [3.379, 1.622, 18.798], [8.268, 7.206, 23.11], [2.911, 5.517, 20.59], [0.9, 7.099, 17.47], [4.768, 7.206, 23.11], [3.02, 4.542, 24.217], [1.241, 1.598, 20.971], [1.269, 5.837, 24.585], [3.055, 6.737, 19.008], [6.528, 5.558, 20.546], [4.125, 4.132, 17.762], [8.232, 9.672, 20.553], [1.371, 8.228, 19.257], [1.179, 6.97, 20.898], [8.269, 3.399, 24.642], [2.988, 9.332, 18.832], [10.016, 5.789, 22.629], [6.441, 1.62, 19.023], [8.269, 1.956, 23.117], [4.754, 1.695, 21.017], [1.268, 3.396, 24.644], [3.011, 0.54, 22.63], [8.43, 4.282, 20.595], [3.019, 5.791, 22.631], [10.014, 0.54, 22.632], [2.968, 0.427, 20.435], [4.768, 8.646, 24.638], [6.516, 0.54, 22.631], [8.112, 2.769, 19.247], [4.71, 9.658, 20.655], [1.266, 0.588, 24.589], [6.52, 5.79, 22.627], [6.521, 3.069, 22.828], [3.017, 9.794, 24.215], [1.35, 7.226, 14.936], [5.123, 6.416, 13.768], [4.822, 7.786, 17.059], [2.911, 4.246, 14.823], [3.268, 2.55, 12.505], [6.914, 5.276, 16.771], [7.935, 10.156, 15.224], [9.254, 5.978, 16.085], [3.647, 2.257, 16.298], [9.395, 8.329, 15.106], [3.06, 6.175, 16.463], [6.416, 9.384, 18.801], [1.338, 1.957, 15.824], [4.65, 4.308, 13.305], [5.46, 0.832, 15.791], [9.543, 2.85, 14.934], [1.07, 3.491, 13.565], [5.784, 3.756, 15.215], [7.295, 1.875, 14.574], [6.264, 9.465, 16.547]]}, "structure_after_r2SCAN": {"cell_angstrom": [10.5, 10.5, 30.0], "elements": "O O O O O O O O O O Si O O Si O Si O Si Si Si O O Si O Si Si O O O O O O O O O Si Si Si Si O O O O Si Si Si Si O O O O O O Si O Si Si Si O Si Si O O O Si O O O O O O O Hf O O Hf O O O Hf Hf O Hf O Hf Hf Hf Hf O Hf O O Hf O O O Hf Hf Hf O O O O O O O O O O O O Hf Hf O Hf Hf O O O Hf O O Hf O O O O O Hf O O O O O O Hf O O Hf O O O O Hf O O O O O Ac O O Ac Ac Ac O O Gd O O Ac O Ac Gd", "tags": "00000010100110011001011100111000000101111111001101010010101110101011111111121122221111221121212211222221111222121122121111112121212212212211222211111111111111111111", "positions_angstrom": [[5.554, 1.892, 6.332], [6.562, 4.452, 5.824], [10.26, 9.547, 7.769], [0.335, 1.472, 8.888], [4.855, 10.169, 7.696], [3.696, 0.195, 5.356], [8.883, 4.768, 12.236], [0.95, 10.071, 5.442], [0.684, 8.728, 12.793], [6.982, 8.707, 7.797], [5.445, 3.518, 6.626], [5.487, 8.93, 12.767], [4.405, 0.475, 11.581], [2.313, 3.588, 6.26], [0.058, 5.784, 8.035], [4.746, 6.492, 9.784], [2.757, 5.358, 12.118], [0.138, 5.9, 6.42], [1.889, 1.726, 8.492], [4.548, 7.578, 12.751], [4.656, 7.613, 8.601], [1.584, 6.852, 10.027], [1.502, 7.365, 13.202], [8.771, 2.269, 11.664], [2.177, 0.62, 5.816], [10.296, 10.442, 9.098], [7.888, 3.851, 9.924], [2.991, 7.961, 12.96], [6.512, 3.497, 12.292], [8.821, 9.131, 5.738], [3.919, 3.954, 6.168], [5.776, 3.847, 8.216], [0.394, 7.495, 6.07], [2.238, 0.575, 7.424], [6.264, 9.827, 5.556], [5.682, 10.012, 11.571], [7.304, 8.705, 6.184], [3.073, 1.363, 11.413], [0.265, 5.956, 9.608], [0.444, 6.222, 12.557], [8.811, 0.217, 9.788], [6.174, 5.773, 9.981], [4.553, 7.214, 11.181], [2.346, 5.473, 10.593], [7.601, 5.665, 6.266], [6.919, 4.729, 9.02], [8.533, 0.702, 11.315], [0.395, 4.458, 16.923], [7.612, 5.646, 7.888], [3.632, 5.324, 9.6], [9.173, 5.46, 5.819], [9.671, 10.55, 12.259], [2.057, 3.175, 7.807], [10.387, 9.056, 6.226], [0.654, 9.66, 10.232], [5.102, 0.3, 6.212], [10.058, 5.868, 16.992], [5.566, 8.991, 8.562], [0.977, 4.56, 10.248], [0.63, 9.984, 11.823], [7.907, 3.655, 11.548], [7.103, 7.134, 5.729], [9.154, 6.026, 18.373], [1.957, 2.213, 5.393], [9.354, 6.346, 12.062], [1.336, 4.87, 5.91], [5.86, 9.434, 10.076], [8.559, 7.417, 12.887], [1.767, 0.601, 12.089], [9.459, 6.482, 10.406], [2.798, 1.584, 9.82], [7.052, 0.352, 11.876], [4.54, 2.904, 19.011], [8.075, 3.211, 16.896], [6.239, 4.118, 18.647], [0.968, 7.144, 22.732], [6.23, 6.763, 18.704], [8.013, 6.847, 20.575], [7.968, 5.778, 24.208], [9.718, 4.479, 23.837], [4.471, 1.895, 22.735], [4.471, 5.776, 24.204], [9.754, 5.382, 20.254], [7.978, 1.588, 20.594], [10.1, 2.647, 16.549], [7.916, 8.129, 18.829], [6.216, 9.728, 23.834], [6.221, 4.482, 23.835], [0.96, 4.432, 19.964], [6.184, 0.176, 20.163], [6.217, 8.255, 22.442], [4.339, 4.365, 20.37], [0.968, 1.893, 22.737], [7.722, 7.947, 16.79], [0.967, 8.584, 24.258], [7.966, 0.526, 24.212], [4.446, 8.094, 18.884], [9.807, 0.318, 20.08], [9.716, 9.73, 23.835], [2.719, 3.005, 22.451], [9.719, 3.005, 22.449], [7.965, 8.585, 24.254], [4.472, 3.335, 24.262], [9.542, 1.616, 18.397], [0.986, 9.634, 20.341], [9.769, 9.065, 18.594], [4.535, 6.876, 20.608], [4.465, 0.526, 24.207], [9.718, 8.255, 22.445], [2.718, 8.256, 22.445], [3.138, 1.52, 18.485], [7.968, 7.143, 22.73], [2.633, 5.437, 20.224], [0.603, 7.108, 17.184], [4.467, 7.144, 22.731], [2.72, 4.479, 23.837], [0.952, 1.544, 20.618], [0.969, 5.774, 24.206], [2.767, 6.733, 18.723], [6.235, 5.485, 20.196], [3.663, 4.05, 17.616], [7.95, 9.634, 20.233], [1.096, 8.192, 18.942], [0.87, 6.912, 20.546], [7.969, 3.336, 24.262], [2.711, 9.286, 18.534], [9.716, 5.726, 22.25], [6.156, 1.569, 18.645], [7.968, 1.893, 22.737], [4.475, 1.643, 20.673], [0.968, 3.333, 24.265], [2.711, 0.477, 22.251], [8.142, 4.232, 20.221], [2.718, 5.728, 22.251], [9.714, 0.477, 22.252], [2.688, 0.358, 20.076], [4.468, 8.584, 24.258], [6.216, 0.478, 22.251], [7.809, 2.72, 18.87], [4.448, 9.623, 20.308], [0.965, 0.525, 24.209], [6.22, 5.727, 22.248], [6.221, 3.006, 22.448], [2.717, 9.731, 23.836], [1.305, 7.141, 14.75], [5.022, 6.47, 13.799], [4.6, 7.707, 16.822], [2.681, 4.132, 14.629], [3.172, 2.696, 12.269], [6.733, 5.467, 16.486], [7.896, 10.255, 15.197], [9.1, 5.963, 15.707], [3.36, 2.12, 16.017], [9.387, 8.425, 15.018], [2.84, 6.014, 16.28], [6.166, 9.342, 18.478], [1.066, 1.665, 15.733], [4.536, 4.319, 13.211], [5.242, 0.775, 15.472], [9.49, 2.879, 14.667], [0.845, 3.564, 13.267], [5.542, 3.795, 15.101], [7.165, 1.966, 14.565], [6.044, 9.395, 16.183]]}, "run_times": ["melt and quench of 2 cells with the learned potential PET-MAD, 64 runs (164 atoms): 2,941 to 5,178 s each on 4 vCPUs (AMD EPYC, Intel Xeon).", "r²SCAN relaxation in VASP, 128 runs (164 atoms): 1,108 to 4,688 s each on 16 vCPUs (AMD EPYC, Intel Xeon).", "HSE06 single point in VASP, 4 runs (164 atoms): 1,620 to 2,258 s each on 16 vCPUs (AMD EPYC, Intel Xeon)."]}